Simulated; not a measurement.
{"material": "amorphous Si₈₄Zr₁₆ oxynitride with 57% N", "nominal_atomic_percent": {"N": 34.7, "O": 26.18, "Si": 32.86, "Zr": 6.26}, "how_its_cells_were_made": "The learned potential PET-MAD-S 1.6 cooled 6 melts of about 99 atoms (starting temperature 3500 to 4300 K) at 76 to 94 K/ps, with its pressure corrected to DFT's, to 45% of their starting temperature, and then to 300 K in a few ps. VASP, in r²SCAN+rVV10 without spin, then relaxed each glass's atoms and volume at 0 K. Springs kept the hot anions from pairing. So fast a quench leaves more disorder than a real glass has, and the composition may really crystallise or unmix.", "cell": "Number 6 of 6. One cell's values scatter about the glass's.", "atoms_in_the_cell": {"N": 34, "O": 25, "Si": 32, "Zr": 6}, "structure": {"method": "A learned potential's quench, last relaxed in r²SCAN+rVV10 by our DFT code.", "cubic_cell_side_angstrom": 10.577, "positions_angstrom": {"N": [[4.59, 2.97, 10.15], [7.8, 2.23, 3.49], [1.35, 5.04, 2.3], [5.89, 9.88, 1.11], [8.01, 0.92, 1.25], [5.69, 5.39, 7.72], [8.97, 4.74, 2.89], [2.04, 3.35, 8.89], [2.29, 6.66, 6.03], [3.57, 10.19, 2.8], [9.71, 10.25, 8.55], [2.92, 8.91, 6.78], [6.61, 10.39, 3.54], [6.99, 7.12, 5.81], [2.84, 2.99, 1.92], [3.3, 1.27, 5.71], [8.31, 6.02, 0.39], [4.91, 2.75, 7.52], [8.44, 8.71, 1.81], [10.4, 6.97, 2.14], [0.69, 7.6, 8.14], [2.42, 4.02, 4.71], [5.11, 10.49, 6.7], [0.53, 5.0, 7.07], [5.76, 7.75, 8.19], [8.26, 1.04, 6.14], [5.34, 1.77, 2.05], [0.3, 2.1, 0.76], [3.11, 0.84, 8.41], [3.07, 0.92, 0.48], [8.54, 6.09, 8.15], [6.9, 3.75, 1.27], [5.21, 5.71, 10.54], [7.17, 3.9, 9.26]], "O": [[4.03, 5.28, 2.59], [0.23, 10.25, 1.82], [2.19, 7.89, 2.06], [3.81, 8.06, 4.34], [7.14, 0.4, 8.67], [8.85, 8.98, 4.47], [9.68, 7.29, 6.16], [7.49, 8.36, 9.94], [3.31, 6.64, 8.6], [7.77, 9.19, 6.84], [1.37, 9.76, 9.79], [4.66, 7.7, 1.86], [6.53, 6.06, 2.42], [1.62, 6.04, 0.0], [9.74, 2.73, 7.85], [7.44, 3.57, 6.65], [0.25, 5.67, 4.59], [5.91, 1.95, 5.06], [3.97, 9.24, 9.67], [1.18, 2.49, 6.5], [1.22, 8.8, 4.45], [10.03, 4.41, 9.75], [9.53, 3.34, 5.27], [1.24, 1.67, 3.97], [10.02, 8.22, 10.33]], "Si": [[2.07, 2.34, 5.18], [8.31, 10.55, 7.62], [5.13, 0.1, 2.44], [0.12, 8.96, 9.05], [0.71, 3.42, 7.75], [7.37, 9.98, 1.93], [3.56, 8.53, 2.71], [4.04, 2.19, 1.0], [2.42, 8.16, 5.25], [5.06, 6.17, 1.68], [8.78, 3.45, 3.89], [7.71, 5.19, 1.75], [5.92, 4.06, 10.43], [4.89, 6.39, 8.9], [1.45, 5.24, 5.6], [10.47, 5.57, 3.05], [7.01, 2.16, 1.9], [2.29, 7.4, 7.6], [3.36, 0.01, 6.94], [3.59, 2.51, 8.73], [8.77, 2.62, 6.56], [6.95, 6.56, 7.44], [7.2, 1.04, 4.64], [10.13, 6.43, 7.45], [2.88, 10.42, 9.8], [2.76, 4.3, 2.97], [8.37, 8.11, 5.72], [1.36, 6.63, 1.44], [8.57, 7.77, 0.4], [4.91, 1.6, 6.23], [8.53, 5.03, 9.54], [6.28, 3.79, 7.76]], "Zr": [[1.18, 3.92, 0.16], [9.77, 0.56, 0.24], [5.41, 8.56, 6.26], [1.71, 1.08, 2.11], [5.99, 9.57, 9.64], [10.22, 8.78, 3.06]]}}, "density": {"method": "The volume that VASP's r²SCAN+rVV10 gave after the learned potential's quench.", "known_error": "It was 4% from the measured density (root mean square) in 45 oxide glasses and dense films.", "g_per_cm3": 3.26}, "thermal_conductivity": {"method": "Calculated by the harmonic theory of Allen and Feldman, in r²SCAN+rVV10 without spin, by our plane-wave PAW DFT code. That relaxed the cell's atoms again at its volume, to 0.003 eV/Å, and found its force constants by perturbation theory, at 500 eV and Γ. They were interpolated to 4×4×4 wavevectors, with the long-ranged forces of the Born charges. A mode's diffusivity sums its couplings to the others by the heat flux, and we gave that sum's delta function a Gaussian's standard deviation of 1.7 meV, which is four spacings of the lower half of the modes. The modes have Bose–Einstein statistics, and the structure is frozen at every temperature. Anharmonicity, the long free paths of sound waves, any electrons' heat and a film's interfaces are left out.", "known_error": "It usually reads low, and it failed its check on films. For about 55 bulk oxide glasses at room temperature, it gave a median 0.8 of the measured value, and 0.65 to 1.1 for eight in ten. About a quarter of those were measured as diffusivities, which we multiplied by our own heat capacities. For 19 oxide and nitride films the median was 0.8 too, but that range was 0.5 to 1.6, and it predicted the changes between one laboratory's films no better than assuming none. In–Zn and In–Ga–Zn oxides read 0.45 to 0.75, and no oxide of Hf or Zr could be checked. Other temperatures are nearly unchecked, and the cold values can be much lower still, as Si₃N₄'s was at 100 K.", "at_300_k_w_per_m_k": 1.05, "along_x_y_and_z_at_300_k_w_per_m_k": [1.11, 1.02, 1.01], "by_temperature_w_per_m_k": {"100 K": 0.431, "150 K": 0.654, "200 K": 0.822, "250 K": 0.949, "300 K": 1.05, "400 K": 1.18, "500 K": 1.26, "600 K": 1.31}}, "dielectric_response": {"method": "Perturbation theory in r²SCAN+rVV10 by our DFT code, on a shifted 2×2×2 mesh, with the ions' part from the harmonic modes at Γ. One soft mode can dominate that part in a cell.", "known_error": "These weren't themselves checked against measurements. In 356 oxide cells both constants were a median 2% above those of a method in VASP, whose static constant erred by about 25% against measured oxides. That one was 1.6 to 1.8 times too high for five of nine films with much La or Zr, and only 0.4 to 0.6 of the four highest measured constants, those of Nb₂O₅, SrTa₂O₆, LaLuO₃ and a bismuth borate.", "electronic_dielectric_constant": 3.77, "static_dielectric_constant": 9.46, "mean_born_charges_e": {"N": -2.42, "O": -2.04, "Si": 3.31, "Zr": 4.59}}, "run_times": ["r²SCAN+rVV10 relaxation, perturbation theory with a field and Allen–Feldman sums in our DFT code (97 atoms): 377 s on 16 vCPUs (AMD EPYC)."]}